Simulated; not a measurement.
{"formula": "SrCa3Hf4O12", "space_group": "Pm", "property": "point defect", "of": {"defect": "La on Sr's site"}, "method": {"name": "r²SCAN supercell at one k-point, searched from several starting structures in PBEsol, corrected for its size, and set against HSE06's band edges", "program": "VASP 6.6.1, with our DFT code for the band edges and the permittivity, and pydefect 0.10.1 for the correction"}, "notes": ["Charges from +1 to −1 were calculated, in a supercell of 80 atoms whose images lie 11.2 Å apart. There, at one mean-value k-point, away from Γ, VASP relaxed eleven defect structures with PBEsol, and then, with r²SCAN, the best at each charge that the defect held. A relaxation stops, often at its first step in the second functional, once it is predicted to gain under 4 meV more in the first or 8 meV in the second, and that gain is counted. One that runs out of steps may have up to 50 meV left. The size correction (after Kumagai and Oba) uses a static permittivity of 24 to 37 by axis.", "Where La has a partly filled d or f shell, its levels are less sure, since r²SCAN misplaces such a shell.", "The remaining notes are on the crystal's structure and ground state.", "The gap in r²SCAN is typically 20 to 30% too narrow, by our tests."], "caution": "Some of these results are doubtful; see the notes after them.", "values": {"host_band_gap_eV": 6.07, "stable_charges": [1, 0], "further_charges_may_be_stable": true, "transition_levels": [{"charges": "+1/0", "above_valence_band_eV": null, "below_conduction_band_eV": null}], "formation_energy_with_fermi_level_at_valence_band_top_eV": {"+1": -4.87, "0": null, "-1": 6.9}, "formation_energy_with_fermi_level_in_mid_gap_eV": -1.83, "growth_for_these_energies": {"favours_the_defect": "most", "chemical_potentials_from_elements_at_0_K_eV": {"La": -0.48, "Sr": -0.53}, "in_equilibrium_with": ["the phases into which the crystal would decompose, in its place", "solid CaHfO₃ from the Materials Project", "solid SrHfO₃ from the Materials Project", "solid CaO from the Materials Project", "solid Hf₆O (structure by analogy)", "solid La₂Hf₂O₇ from the Materials Project"]}, "unpaired_electrons": {"+1": 0, "0": 1}}, "structure": {"cell": {"a": 5.61, "b": 8.022, "c": 5.752, "beta": 89.91}, "sites": [["Sr", "1a", -0.0015, 0, -0.0039], ["Ca", "1a", 0.4754, 0, 0.5063], ["Ca", "1b", 0.4986, 0.5, 0.415], ["Ca", "1b", 0.9782, 0.5, 0.9064], ["Hf", "2c", 0.4884, 0.2531, 0.9591], ["Hf", "2c", 0.9896, 0.2522, 0.4565], ["O", "1a", 0.5664, 0, 0.9201], ["O", "1a", 0.8894, 0, 0.4405], ["O", "1b", 0.0891, 0.5, 0.4894], ["O", "1b", 0.3858, 0.5, 1.0015], ["O", "2c", 0.1965, 0.2093, 0.7491], ["O", "2c", 0.2914, 0.1982, 0.2582], ["O", "2c", 0.6947, 0.3063, 0.6648], ["O", "2c", 0.7904, 0.3024, 0.1591]], "relaxed_in": "r²SCAN", "starting_structure": "a calculated one from the Materials Project"}, "ground_state": {"method": "r²SCAN", "program": "our DFT code", "energy_above_hull_meV_per_atom": 8, "magnetic_order": "none"}, "notes_on_the_results": {"notes": ["Aligned by the mean electrostatic potential, HSE06's valence-band top lies 0.73 eV below r²SCAN's, and its conduction-band bottom 0.32 eV above r²SCAN's, whose gap is 5.02 eV with the supercell's settings. These values leave out spin–orbit coupling, which narrows the ground state's gap by 0.08 eV. Unless it is said below, a deep level stays put while those edges move, so its depth changes by that edge's shift.", "It isn't known whether the defect can turn negative.", "At a charge of +1, it has 8 O at 2.40 to 2.80 Å, where Sr had 8 O at 2.46 to 2.85 Å. At a charge of 0 the defect has the localised electron. 64% of its orbital is on one La, with 17% in all on two Hf nearby. The La's 10 bonds to O, of 2.40 to 3.21 Å, lengthen by between 0.01 and 0.11 Å.", "These energies put the crystal 8 meV per atom above its competing phases of other formulas, which is within the functional's error, so it is taken as level with them, which narrows the chemical potentials' range or fixes them.", "The following capture's numbers are only for information, and aren't settled, since the energy of one of its two charges isn't. At a charge of 0 the defect can capture a hole from the valence-band top, which frees 5.45 eV. The atoms then move, by 1.6 amu^½ Å in mass-weighted distance, and give 0.82 eV to phonons, so the emission peaks at 4.63 eV. Of that relaxation, 0.40 eV is the correction for the cell's size, mostly for the ions' polarisation beyond it. The motion and its forces are only those within the cell. By the forces that set off that motion, the phonons' mean energy is 58 meV, and so the Huang–Rhys factor is 14. That makes the band 0.52 eV wide at half its height in the cold, and 0.57 eV at 300 K. The two states' parabolas cross 6.5 eV up, which is the classical barrier to capture without light. Any error in HSE06's gap passes into these energies.", "At a charge of 0 the electron settles on La, whose empty 4f levels r²SCAN puts too low, so that charge's energy and levels aren't settled.", "These numbers aren't settled, and are only for information. With the Fermi level at the valence-band top, the formation energy came out at 0.58 eV at a charge of 0. A localised carrier's energy is from an orbital of the distorted cell without it, and moves with its band edge from r²SCAN to HSE06. Counted from the valence-band top, the runs put the level (+1/0) at 5.46 eV.", "O₂ is taken as no richer than at 1000 K and 1 bar, and all else is at 0 K. With the Fermi level less than 4.87 eV above the valence-band top its energy is below zero, so it would form until it had pushed the Fermi level back.", "Only the nearest neighbours are listed, so longer bonds may be left out. HSE06 often makes so wide a gap too narrow, by a few tenths of an eV or, in the widest, by over 2 eV, so levels may lie further from one edge or both than is given, and one just inside the true gap may be missed. The edges' error also passes into the formation energies of charged states, and of those with a shallow or localised carrier."], "on_the_method": {"known_error": "Twenty donors' levels were 0.15 eV from measured ones on average, but the seven deeper than 0.1 eV were 0.4 off and the worst 1.4; formation energies were 0.5 eV off for Schottky and Frenkel pairs, nearly all in halides, and a like calculation of neutral oxygen vacancies was 0.8 eV off."}}, "run_times": {"this_property": ["Our DFT code, r²SCAN single point (20 atoms, 36 k-points): 23 s on 4 vCPUs (Intel Xeon).", "Our DFT code, HSE06 single point with band energies (20 atoms, 24 k-points, bands at 1 k-point): 90 s on 16 vCPUs (Intel Xeon).", "Our DFT code, r²SCAN single point with band energies (20 atoms, 84 k-points, bands at 4 k-points): 39 s on 4 vCPUs (Intel Xeon).", "Our DFT code, r²SCAN DFPT Γ-point phonons, permittivity and Born charges with their ground state (20 atoms, 36 k-points, further k-points of its own for the field's response): 93 s on 16 vCPUs (AMD EPYC).", "pydefect, finite-size charge corrections, 16 runs: 2 to 4 s each on 4 vCPUs (AMD EPYC), summing to 36 s.", "Its runs, timed or not, include those on the perfect crystal, and any on an element, but not those behind its hull of competing phases."]}}